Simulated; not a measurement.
{"formula": "LaC6N9", "space_group": "Cmcm", "property": "elastic stiffness", "method": {"name": "r²SCAN, from the stresses under strains of about 1% with the atoms relaxed, at 0 K", "program": "dft", "known_error": "In our tests of r²SCAN on semiconductors and insulators without moments, the bulk modulus was typically 6% from the measured one (167 crystals), and the shear modulus 4%, mostly too high (57)."}, "notes": ["The constants are the independent ones, in Voigt's notation, with x along a and y in the plane of a and b.", "The first three moduli are a polycrystal's, as Hill's means of Reuss's and Voigt's bounds, and they give the sound speeds and the Debye temperature. The hydrostatic bulk modulus is a single crystal's, in the limit of zero pressure. The minimum conductivity is Cahill's estimate of what vibrations alone would carry in the same solid fully disordered, at high temperature, and isn't the crystal's.", "An elastically stable crystal can still have unstable vibrations.", "The remaining notes are on the crystal's structure and ground state.", "The gap in r²SCAN is typically 20 to 30% too narrow, by our tests."], "caution": "Some of these results are doubtful; see the notes after them.", "values": {"bulk_modulus_GPa": 29.3, "shear_modulus_GPa": 13.6, "young_modulus_GPa": 35.3, "poisson_ratio": 0.3, "elastically_stable": true, "elastic_constants_GPa": {"C11": 128, "C12": 29.8, "C13": 33.0, "C22": 37.9, "C23": 8.4, "C33": 33.1, "C44": 5.6, "C55": 17.6, "C66": 13.7}, "density_g_per_cm3": 2.31, "hydrostatic_bulk_modulus_GPa": 20.7, "bulk_modulus_bounds_GPa": [20.7, 37.9], "shear_modulus_bounds_GPa": [11.2, 15.9], "universal_anisotropy_index": 2.9, "bulk_over_shear_modulus": 2.16, "young_moduli_along_x_y_z_GPa": [82.1, 30.9, 24.6], "linear_compressibilities_along_x_y_z_per_TPa": [-5.41, 24.1, 29.5], "longitudinal_sound_speed_km_per_s": 4.53, "transverse_sound_speed_km_per_s": 2.42, "mean_sound_speed_km_per_s": 2.7, "debye_temperature_K": 326, "minimum_lattice_thermal_conductivity_W_per_m_K": 0.85}, "structure": {"cell": {"a": 7.965, "b": 11.714, "c": 10.372}, "sites": [["La", "4c", 0, 0.2131, 0.25], ["C", "8g", 0.1408, 0.9137, 0.25], ["C", "16h", 0.1418, 0.3556, 0.5497], ["N", "4c", 0, 0.9696, 0.25], ["N", "8f", 0, 0.3412, 0.0098], ["N", "8g", 0.2284, 0.3692, 0.25], ["N", "16h", 0.225, 0.1349, 0.0949]], "relaxed_in": "r²SCAN", "starting_structure": "a calculated one from the Materials Project"}, "ground_state": {"method": "r²SCAN", "program": "dft", "energy_above_hull_meV_per_atom": 279, "magnetic_order": "none"}, "notes_on_the_results": {"notes": ["The crystal is so anisotropic that its polycrystal's moduli are only a rough guide."]}, "run_times": {"this_property": ["r²SCAN relaxation in a fixed cell for the elastic constants, 7 runs (32 atoms, 48 k-points): from 16 s (4 steps) to 25 s (5 steps) on 16 vCPUs (AMD EPYC), summing to 2.5 min."]}}